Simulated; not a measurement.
{"formula": "Cs4IrO4", "space_group": "C2/m", "property": "dielectric response", "method": {"name": "r²SCAN finite displacements for the vibrations and the Born charges, by forces and Berry phases, and HSE06 perturbation theory for the electronic permittivity, at 0 K, in its magnetic order", "program": "our DFT code", "known_error": "In our tests of this method on magnetic insulators in which HSE06 gave a value, most of them with a U, the electronic permittivity was typically 5% from the measured one (12 crystals, whose mean errors reached 10%), and the static one typically 7% (15, many measured at room temperature, whose mean errors reached 21%), but no tested crystal had a moment on a 4d or 5d metal."}, "notes": ["Perturbation theory here doesn't take r²SCAN with spin, so the electronic permittivity is HSE06's, on the same structure.", "The indices and the reflectance, at normal incidence, hold well below the gap and above the vibrations, and the polarisability is by Clausius and Mossotti's relation. A single permittivity is a mean over directions, and the single index and the reflectance follow from the mean electronic permittivity. The principal indices are listed lowest first, and the birefringence is their spread.", "Tensors have x along a and y in the plane of a and b, and a Born tensor is that of the atom at its site's listed position, with a row for each direction of the field. An element's sites are numbered in the structure's order.", "The listed frequencies are harmonic, at Γ and transverse, with each degenerate set given once. Stability away from Γ wasn't calculated.", "The values leave out spin–orbit coupling.", "The remaining notes are on the crystal's structure and ground state.", "The magnetic orders were compared without spin–orbit coupling, which is strong on Ir, and can change which is lowest.", "r²SCAN can choose the wrong magnetic order, or give one to a crystal that really has none."], "caution": "Some of these results are doubtful; see the notes after them.", "structure": {"cell": {"a": 10.432, "b": 6.727, "c": 6.739, "beta": 109.06}, "sites": [["Cs", "4i", 0.1907, 0, 0.5872], ["Cs", "4i", 0.3843, 0, 0.1559], ["Ir", "2a", 0, 0, 0], ["O", "8j", 0.108, 0.2014, 0.1797]], "relaxed_in": "r²SCAN", "starting_structure": "a calculated one from the Materials Project"}, "values": {"static_permittivity": 9.81, "electronic_permittivity": 3.54, "ionic_permittivity": 6.27, "refractive_index": 1.88, "principal_refractive_indices": [1.735, 1.949, 1.954], "birefringence": 0.219, "reflectance_below_the_gap": 0.094, "electronic_polarisability_Å3_per_formula_unit": 24.5, "static_permittivity_tensor": [[9.26, 0, 1.09], [0, 10.5, 0], [1.09, 0, 9.69]], "electronic_permittivity_tensor": [[3.21, 0, 0.34], [0, 3.82, 0], [0.34, 0, 3.6]], "born_charges_e": [{"site": "Cs1", "mean": 1.49, "tensor": [[1.06, 0, 0.3], [0, 1.31, 0], [0.28, 0, 2.09]]}, {"site": "Cs2", "mean": 1.38, "tensor": [[1.64, 0, -0.21], [0, 1.63, 0], [-0.11, 0, 0.86]]}, {"site": "Ir", "mean": 2.52, "tensor": [[0.51, 0, 2.54], [0, 4.46, 0], [2.51, 0, 2.59]]}, {"site": "O", "mean": -2.06, "tensor": [[-1.48, -0.64, -0.68], [-0.65, -2.59, -0.82], [-0.72, -0.81, -2.12]]}], "infrared_active_frequencies_cm-1": [60, 66, 76, 84, 92, 103, 162, 234, 326, 338, 558, 562], "permittivity_that_each_adds": [0.14, 0.07, 0.75, 1.12, 1.55, 1.2, 0.01, 0.25, 0.21, 0.22, 0.38, 0.36], "other_optical_frequencies_cm-1": [57, 58, 72, 82, 83, 92, 111, 122, 178, 382, 572, 695], "highest_polar_longitudinal_frequency_cm-1": 644}, "ground_state": {"method": "r²SCAN", "program": "our DFT code", "energy_above_hull_meV_per_atom": 0, "magnetic_order": "antiferromagnetic"}, "notes_on_the_results": {"notes": ["Of the 6.27 that the ions add to the mean permittivity, 1.55 comes from the vibration at 92 cm⁻¹ (kinetic energy 48% Ir, 38% Cs and 15% O), 1.20 from that at 103 cm⁻¹ (64% Cs and 28% Ir) and 1.12 from that at 84 cm⁻¹ (48% Cs and 43% Ir). The lowest vibration that adds 0.1 or more is at 60 cm⁻¹ (91% Cs), and adds 0.14. The polar vibrations' mean frequency, weighted by what each adds and taken over inverse squares, is 98 cm⁻¹.", "The lowest optical vibration's kinetic energy is 100% Cs, and the highest one's 100% O.", "Where the gap without exact exchange is narrow or closed, as it is here, HSE06's electronic permittivity can be far off.", "The structure's symmetry forbids piezoelectricity.", "For comparison, the crystal was relaxed again and calculated wholly in PBEsol, with a U of 2.5 eV on Ir. Its volume there is 3.7% smaller. Its gap on the k-mesh is then 0.82 eV. That gives a mean electronic permittivity of 4.25 and a static one of 10.9, with the lowest vibration at 56 cm⁻¹. That relaxation, and any run in PBEsol with phonons or Berry phases, count in this record's times, but not in its values.", "The remaining notes are on the crystal's structure and ground state.", "An estimate puts this formula's other structure higher. It rests on a stored DFT result in VASP's r²SCAN, shifted by a fit to the scale of our DFT code's r²SCAN. Only the shift depends on a structure that a learned potential relaxed.", "Without a U, the gap in r²SCAN of a compound with moments on an open d shell can be several times too narrow."]}, "run_times": {"this_property": ["Our DFT code, r²SCAN finite-difference Γ-point phonons with their ground state (18 atoms, 60 k-points, spin-polarised): 4.6 min on 16 vCPUs (AMD EPYC).", "Our DFT code, r²SCAN single point with Berry-phase polarisation, 17 runs (18 atoms, 144 k-points, spin-polarised): 16 to 61 s each on 16 vCPUs (AMD EPYC), summing to 13 min.", "Our DFT code, HSE06 single point (18 atoms, 24 k-points, spin-polarised): 39 s on 16 vCPUs (AMD EPYC).", "Our DFT code, HSE06 DFPT permittivity and Born charges with their ground state (18 atoms, 24 k-points, further k-points of its own for the field's response, spin-polarised): 5.8 min on 32 vCPUs (AMD EPYC).", "Our DFT code, PBEsol+U single point, 5 runs (18 atoms, spin-polarised): from 6 s (12 k-points, light settings) to 52 s (90 k-points) on 4 vCPUs (Intel Xeon), summing to 2.0 min.", "Our DFT code, PBEsol+U single point (18 atoms, 96 k-points, spin-polarised): 18 s on 16 vCPUs (AMD EPYC).", "Our DFT code, PBEsol+U search for the lowest filling of the orbitals, 2 runs (18 atoms, spin-polarised, light settings): 11 s (9 k-points) and 27 s (12 k-points) on 4 vCPUs.", "Our DFT code, PBEsol+U relaxation (18 atoms, 36 k-points, spin-polarised, 6 steps): 15 s on 16 vCPUs (AMD EPYC).", "Our DFT code, PBEsol+U single point with band energies (18 atoms, 90 k-points, bands at 122 k-points, spin-polarised): 91 s on 4 vCPUs (AMD EPYC 9R45).", "Our DFT code, PBEsol+U single point with band energies, 2 runs (18 atoms, 90 k-points, spin-polarised): 12 s (bands at 10 k-points) and 21 s (bands at 58 k-points) on 16 vCPUs (AMD EPYC).", "Our DFT code, PBEsol+U DFPT Γ-point phonons, permittivity and Born charges with their ground state (18 atoms, 60 k-points, further k-points of its own for the field's response, spin-polarised): 2.8 min on 16 vCPUs (AMD EPYC).", "Together these used 9.4 vCPU-hours."]}}